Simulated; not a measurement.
{"formula": "Sr4Sb2O", "space_group": "I4/mmm", "property": "band gap under pressure", "method": {"name": "r²SCAN+rVV10, from cells of slightly less and more volume with the shape and atoms relaxed, at 0 K", "program": "dft", "known_error": "In our tests of r²SCAN on nine mostly stiff crystals without moments, the gap's dE/d ln V was on average 1.0 eV from the measured one and its dE/dP 7 meV per GPa, though a soft crystal's error per GPa can be many times that."}, "notes": ["The slopes leave out spin–orbit coupling, which can change them.", "The remaining notes are on the crystal's structure and ground state.", "The gap in r²SCAN+rVV10 is typically 20 to 30% too narrow, by our tests.", "With spin–orbit coupling a gap in r²SCAN+rVV10 is usually too narrow, so it needn't be nearer the real one than the gap without."], "values": {"gap_slope_with_pressure_meV_per_GPa": -35.0, "gap_slope_with_log_volume_eV": 1.63, "least_direct_gap_slope_with_log_volume_eV": 1.61, "hydrostatic_bulk_modulus_GPa": 46.7}, "structure": {"cell": {"a": 4.957, "c": 17.209}, "sites": [["Sr", "4c", 0, 0.5, 0], ["Sr", "4e", 0, 0, 0.1681], ["Sb", "4e", 0, 0, 0.362], ["O", "2a", 0, 0, 0]], "relaxed_in": "r²SCAN+rVV10", "starting_structure": "a calculated one from the Materials Project"}, "ground_state": {"method": "r²SCAN+rVV10", "program": "dft", "energy_above_hull_meV_per_atom": 0, "band_gap_eV": 1.29, "band_gap_with_spin_orbit_eV": 1.12, "magnetic_order": "none"}, "notes_on_the_results": {"notes": ["With 2% less and more volume (steps of 0.02 in ln V), and the shape and atoms relaxed, the pressure changes by +0.97 and −0.89 GPa, which is a bulk modulus of 46.7 GPa. Each 1% of volume changes a by 0.31% and c by 0.37%.", "The r²SCAN+rVV10 gap changes by −34 meV when squeezed and by +32 meV when stretched, so dE/d ln V is 1.63 eV and dE/dP is −35.0 meV per GPa.", "The least direct gap changes by −33 meV when squeezed and by +31 meV when stretched, so its dE/d ln V is 1.61 eV and its dE/dP is −34.5 meV per GPa."]}, "run_times": {"this_property": ["r²SCAN+rVV10 relaxation in a fixed cell, 5 runs (7 atoms, 243 k-points): from 5 s (1 step) to 11 s (3 steps) on 16 vCPUs (AMD EPYC), summing to 41 s.", "r²SCAN+rVV10 single point with band energies, 3 runs (7 atoms, 75 k-points, bands at 30 k-points): 12 to 14 s each on 4 vCPUs (AMD EPYC), summing to 39 s.", "Together these used 14 vCPU-minutes."]}}